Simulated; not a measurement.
{"formula": "Ba3In2O5Te", "space_group": "P4/mmm", "property": "electric field gradients and quadrupole couplings", "method": {"name": "r²SCAN", "program": "dft", "known_error": "In our tests on 74 crystals, 83 quadrupole couplings of various elements lay typically 10% from the measured ones, and within 25% four times in five, though small ones can be far off."}, "notes": ["The gradients are for atoms at rest. Vzz is the tensor's principal value of largest size. A coupling is the size of eQVzz/h, for the isotope's tabulated quadrupole moment Q (Stone, IAEA, INDC(NDS)-0833, 2021). A site's number counts its element's sites in the structure's order.", "Spin–orbit coupling is left out, which can move the gradients at and beside In and Te. In our tests it moved some heavy elements' by next to nothing, and Bi's in Bi₂Se₃ by over half.", "The remaining notes are on the crystal's structure and ground state.", "The gap of an oxide of Zn, Cd, In or tetravalent Sn in r²SCAN is often half the real one.", "With spin–orbit coupling a gap in r²SCAN is usually too narrow, so it needn't be nearer the real one than the gap without."], "structure": {"cell": {"a": 4.266, "c": 11.963}, "sites": [["Ba", "1a", 0, 0, 0], ["Ba", "2g", 0, 0, 0.3347], ["In", "2h", 0.5, 0.5, 0.1727], ["O", "1c", 0.5, 0.5, 0], ["O", "4i", 0, 0.5, 0.1942], ["Te", "1d", 0.5, 0.5, 0.5]], "relaxed_in": "r²SCAN", "starting_structure": "a calculated one, made by putting other elements into a structure from the Materials Project or the Crystallography Open Database and relaxing it with the learned potential PET-OMat"}, "values": {"sites": {"Ba1": {"Vzz_1e21_V_per_m2": 2.67, "asymmetry": 0.0, "isotope": "137Ba", "quadrupole_coupling_size_MHz": 15.2, "highest_NQR_line_MHz": 7.61}, "Ba2": {"Vzz_1e21_V_per_m2": 0.0}, "In": {"Vzz_1e21_V_per_m2": 6.88, "asymmetry": 0.0, "Vzz_axis": "along c (towards a neighbouring O)", "isotope": "115In", "quadrupole_coupling_size_MHz": 128, "highest_NQR_line_MHz": 21.4}, "O1": {"Vzz_1e21_V_per_m2": 7.03, "asymmetry": 0.0, "isotope": "17O", "quadrupole_coupling_size_MHz": 4.35, "highest_NQR_line_MHz": 1.31}, "O2": {"Vzz_1e21_V_per_m2": 8.86, "asymmetry": 0.28, "isotope": "17O", "quadrupole_coupling_size_MHz": 5.48, "highest_NQR_line_MHz": 1.62}, "Te": {"Vzz_1e21_V_per_m2": 19.0, "asymmetry": 0.0}}}, "ground_state": {"method": "r²SCAN", "program": "dft", "energy_above_hull_meV_per_atom": 0, "magnetic_order": "none"}, "notes_on_the_results": {"notes": ["By Löwdin's projections, In's p orbital along the axis of Vzz holds 0.42 electrons, and the two across it 0.43 each on average. These counts move charge from anions to cations, so they compare only between sites with like neighbours, and to about 0.03 electron. In our tests an imbalance of under 0.2 electron followed the gradient poorly.", "At Ba2, Vzz is under 0.005 in size, and is counted as zero."]}, "run_times": {"this_property": ["r²SCAN single point with electric field gradients (11 atoms, 196 k-points): 11 s on 4 vCPUs (AMD EPYC).", "r²SCAN single point (11 atoms, 196 k-points): 14 s on 4 vCPUs (AMD EPYC).", "Together these used 1.7 vCPU-minutes."]}}